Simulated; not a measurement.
{"formula": "NiTcO5", "space_group": "C2/c", "property": "electric field gradients and quadrupole couplings", "method": {"name": "r²SCAN+U (U = 2.4 eV on Ni)", "program": "our DFT code", "known_error": "In our tests on 74 crystals, none a known magnet or with a U, 83 quadrupole couplings lay typically 10% from the measured ones, but small ones can be far off, and in four salts with nearly degenerate d orbitals Fe's Mössbauer splittings were mostly 1.6 to 3 times too large."}, "notes": ["The gradients are for atoms at rest. Vzz is the tensor's principal value of largest size. A coupling is the size of eQVzz/h, for the isotope's tabulated quadrupole moment Q (Stone, IAEA, INDC(NDS)-0833, 2021). A site's number counts its element's sites in the structure's order.", "The gradient at Ni is less sure than the known error says. In our repeats of gradients over 0.3 × 10²¹ V/m² that passed our other checks, our DFT code's and VASP's sizes differed by over a quarter at 17 of 48 sites of Ni and 12 of 44 of Ir, against 4% of all others.", "The gradients are those of the magnetic state, whose order, uneven filling of the orbitals or slight distortion can give a site a gradient or an asymmetry that the structure's symmetry forbids. Where it makes a site's atoms differ, the largest is given. An NQR line leaves out the hyperfine field of that order, which would split it.", "The remaining notes are on the crystal's structure and ground state.", "In our tests on oxides, the gap in r²SCAN with a U missed measured ones by 0.5 eV on average, and was about as often too wide as too narrow.", "r²SCAN+U can choose the wrong magnetic order, or give one to a crystal that really has none."], "values": {"sites": {"Ni": {"Vzz_1e21_V_per_m2": -13.4, "asymmetry": 0.33, "isotope": "61Ni", "quadrupole_coupling_size_MHz": 52.4, "highest_NQR_line_MHz": 26.7}, "Tc": {"Vzz_1e21_V_per_m2": 4.77, "asymmetry": 0.58, "isotope": "99Tc", "quadrupole_coupling_size_MHz": 14.9, "highest_NQR_line_MHz": 2.41}, "O1": {"Vzz_1e21_V_per_m2": 21.8, "asymmetry": 0.55, "Vzz_axis": "at 90° to its shortest bond (to Ni)", "isotope": "17O", "quadrupole_coupling_size_MHz": 13.5, "highest_NQR_line_MHz": 3.84}, "O2": {"Vzz_1e21_V_per_m2": 3.71, "asymmetry": 0.57, "Vzz_axis": "at 18° to its shortest bond (to Tc)", "isotope": "17O", "quadrupole_coupling_size_MHz": 2.3, "highest_NQR_line_MHz": 0.652}, "O3": {"Vzz_1e21_V_per_m2": 5.24, "asymmetry": 0.16, "Vzz_axis": "towards a neighbouring Tc", "isotope": "17O", "quadrupole_coupling_size_MHz": 3.24, "highest_NQR_line_MHz": 0.968}}}, "structure": {"cell": {"a": 6.93, "b": 9.024, "c": 7.183, "beta": 111.94}, "sites": [["Ni", "4a", 0, 0, 0], ["Tc", "4e", 0, 0.3261, 0.25], ["O", "4e", 0, 0.9296, 0.25], ["O", "8f", 0.1032, 0.2133, 0.1204], ["O", "8f", 0.1929, 0.4342, 0.4168]], "relaxed_in": "r²SCAN+U (U = 2.4 eV on Ni)", "starting_structure": "a calculated one from the Alexandria database"}, "ground_state": {"method": "r²SCAN+U", "program": "our DFT code", "energy_above_hull_meV_per_atom": 175, "magnetic_order": "antiferromagnetic"}, "notes_on_the_results": {"notes": ["By Löwdin's projections, O1's p orbital along the axis of Vzz holds 1.10 electrons, and the two across it 1.82 each on average; O2's p orbital along the axis of Vzz holds 1.49 electrons, and the two across it 1.61 each on average; O3's p orbital along the axis of Vzz holds 1.49 electrons, and the two across it 1.65 each on average. These counts move charge from anions to cations, so they compare only between sites with like neighbours, and to about 0.03 electron. In our tests such counts followed large changes of a gradient, but not always those of about 10%."]}, "run_times": {"this_property": ["Our DFT code, r²SCAN+U single point with electric field gradients (28 atoms, 96 k-points, spin-polarised): 48 s on 16 vCPUs (Intel Xeon).", "Our DFT code, r²SCAN+U single point (28 atoms, 96 k-points, spin-polarised): 62 s on 16 vCPUs (Intel Xeon).", "Together these used 29 vCPU-minutes."]}}